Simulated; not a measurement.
{"formula": "GeAs4Te7", "space_group": "P-3m1", "property": "electronic permittivity and Born charges", "method": {"name": "HSE06 perturbation theory, with the ions held, on the structure from r²SCAN+rVV10", "program": "dft", "known_error": "In our tests of HSE06 on 19 crystals without moments, the electronic permittivity was typically 2% from the measured one, and at worst 35% too low."}, "notes": ["The remaining notes are on the crystal's structure and ground state.", "The ground state's two gaps alone don't show whether spin–orbit coupling has inverted the bands.", "With spin–orbit coupling a gap in r²SCAN+rVV10 is usually too narrow, unless the bands are inverted, so it needn't be nearer the real one than the gap without."], "caution": "Some of these results are doubtful; see the notes after them.", "structure": {"cell": {"a": 4.076, "c": 23.197}, "sites": [["Ge", "1a", 0, 0, 0], ["As", "2d", "1/3", "2/3", 0.1554], ["As", "2d", "1/3", "2/3", 0.4211], ["Te", "1b", 0, 0, 0.5], ["Te", "2c", 0, 0, 0.2228], ["Te", "2d", "1/3", "2/3", 0.6471], ["Te", "2d", "1/3", "2/3", 0.9248]], "relaxed_in": "r²SCAN+rVV10", "starting_structure": "a calculated one from the Materials Project"}, "values": {"electronic_permittivity": null, "refractive_index": null, "principal_refractive_indices": null, "birefringence": null, "reflectance_below_the_gap": null, "electronic_polarisability_Å3_per_formula_unit": null, "electronic_permittivity_tensor": null, "born_charges_e": null}, "ground_state": {"method": "r²SCAN+rVV10", "program": "dft", "energy_above_hull_meV_per_atom": 21, "magnetic_order": "none"}, "notes_on_the_results": {"notes": ["The numbers that follow are only as calculated, and are too unsure to count as results. The response to a field didn't converge with the k-points of our usual mesh, and no finer one was run.", "Electronic permittivity ε∞, with the ions held: 49.87 in the plane of a and b and 28.63 along c, with a mean of 42.79. Well below the gap and above the vibrations, the mean gives a refractive index of 6.541, and the birefringence is 1.711, with the lower index for a field along c.", "Born charges in e, as means over directions, with their range over an element's sites: Ge +8.33, As +9.17 to +9.71, Te −8.63 to −4.82.", "Where the gap without exact exchange is narrow or closed, as it is here, HSE06's electronic permittivity can be far off.", "Spin–orbit coupling more than halves the gap in r²SCAN+rVV10, so these values, which leave it out, may be far off.", "The structure's stability wasn't tested in HSE06. In r²SCAN+rVV10 a vibration at Γ is imaginary, at 57i cm⁻¹.", "The remaining notes are on the crystal's structure and ground state.", "In r²SCAN+rVV10, a gap as narrow as this crystal's is often half the real one, or less."]}, "run_times": {"this_property": ["HSE06 single point (12 atoms, 27 k-points): 55 s on 16 vCPUs (Intel Xeon).", "HSE06 DFPT permittivity and Born charges with their ground state (12 atoms, 27 k-points): 14 min on 16 vCPUs (Intel Xeon).", "Together these used 3.9 vCPU-hours."]}}